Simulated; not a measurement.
{"formula": "RuZn7", "space_group": "Fm-3m", "property": "Bader charges", "method": {"name": "r²SCAN, with Bader's analysis of the density", "program": "our DFT code", "known_error": "In our tests on over 100 crystals, our DFT code's and VASP's mean charges of an element differed by 0.01 e in the median, and by about 0.3 e at most, in perchlorates, where our DFT code's match a calculation with all the electrons."}, "notes": ["Sites are numbered by element in the order of the structure's list, and are given only where an element's atoms differ by 0.05 e or more.", "A Bader charge is not an oxidation state: in a salt it's usually smaller, and in an alloy it also counts how the atoms share the space.", "Our own script averages the atoms' charges, and gives any maximum of the density on a bond between two like atoms of a non-metal or metalloid to those atoms.", "Electrons between the atoms, as in an electride, count as an atom's unless the density has a maximum there."], "caution": "The crystal's structure or ground state is in some doubt; see the notes after the results.", "values": {"mean_charges_e": {"Ru": -0.57, "Zn": 0.08}, "charges_of_unlike_sites_e": {"Zn1": 0.02, "Zn2": 0.09}, "mean_basin_volumes_Å3": {"Ru": 17.8, "Zn": 13.2}}, "structure": {"cell": {"a": 7.603}, "sites": [["Ru", "4a", 0, 0, 0], ["Zn", "4b", 0.5, 0.5, 0.5], ["Zn", "24d", 0, 0.25, 0.25]], "relaxed_in": "r²SCAN", "starting_structure": "a calculated one from the Alexandria database"}, "ground_state": {"method": "r²SCAN", "program": "our DFT code", "energy_above_hull_meV_per_atom": 57, "magnetic_order": "ferromagnetic", "kind_of_order_is_decided_in_this_method": false}, "notes_on_the_results": {"notes": ["The remaining notes are on the crystal's structure and ground state.", "The magnetic order is undecided, since the lowest states are too close to rank with confidence. DFT often gives a metal weak moments that the real one lacks, so this one's may not be real."]}, "run_times": {"this_property": ["Our DFT code, r²SCAN single point with Bader charges (8 atoms, 9×9×9 k-mesh, spin-polarised): 19 s on 4 vCPUs (AMD EPYC)."]}}